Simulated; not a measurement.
{"material": "amorphous AlLuO₃ on GaSb", "family": "amorphous insulators on silicon, germanium and other cubic channels", "design": {"channel": "GaSb", "host": "Al", "guest": "Lu", "share": 0.5, "nitrogen": 0}, "what": "one cell of amorphous AlLuO₃", "formula": "Al22Lu22O66", "method": "Quenched from the melt with the learned potential PET-MAD, which also gave the vibrations, and relaxed with its cell in r²SCAN (our DFT code). The gap with vibrations is from one snapshot, so its difference from the gap at rest is noisy. A gap is at Γ. It passes over one filled level for every 20 anions, and up to as many empty ones that are spread over fewer than ten atoms. The optical permittivity is from r²SCAN in VASP.", "check_against_measurements": {"summary": "This method failed its check, against internal photoemission from one group on 12 channels and photoemission from seven groups on silicon. Between channels, a change in the insulator's conduction edge over the channel's valence edge was 0.68 eV off (root mean square), where 0.5 was allowed and predicting no change gives 0.70. A change of insulator was 0.69 eV off for electrons, against 0.64, and 0.87 for holes, against 0.92. Without silica, both were about twice as far off as predicting no change. Against internal photoemission, the conduction edges of insulators other than silica lay 0.5 eV too low on silicon, on average, and 0.5 eV too high on germanium. Barriers for holes were 0.7 eV too high on average, and Al₂O₃'s and HfO₂'s on silicon 0.9 to 2.3 eV too high. Nine of the alloy channels weren't compared, SiGe among them. The channel's gap, which the barrier for electrons subtracts, is unchecked, as are the density, the permittivity and the bonds.", "properties": {}}, "caveats": ["By our own rule, a cell is partly crystallised if its cations' strongest Bragg peak is over half a perfect crystal's. Glassy ones have 0.15 to 0.4 of it, and some lie between.", "The hybrid's gaps of these glasses can miss those of real films by about 2 eV either way. Silica's is 9.9 eV against a measured 8.9 (Afanas'ev and Stesmans, 2000)."], "quench_ps": 14.1, "partly_crystallised": false, "density_g_cm3": 6.334, "optical_permittivity_zz": 3.109, "gap_ev": {"r2scan": 3.966, "hse06": 5.077, "dielectric_dependent_pbe0": 6.5, "dielectric_dependent_pbe0_with_vibrations": 6.268}, "cations": {"Al": {"anions_around": 4.318, "median_bond_angstrom": 1.789}, "Lu": {"anions_around": 6.409, "median_bond_angstrom": 2.256}}, "largest_force_left_ev_angstrom": 0.022, "structure_from_learned_potential": {"lattice_angstrom": [[11.299, 0.0, 0.0], [0.0, 11.299, 0.0], [0.0, 0.0, 11.299]], "sites_fractional": [["O", 0.1518, 0.5846, 0.6021], ["Al", 0.029, 0.0008, 0.2451], ["O", 0.5846, 0.9325, 0.0433], ["O", 0.3415, 0.9338, 0.611], ["Al", 0.1931, 0.1829, 0.1724], ["O", 0.5944, 0.6502, 0.7336], ["Al", 0.8448, 0.6868, 0.0219], ["O", 0.0362, 0.4493, 0.7375], ["O", 0.3765, 0.2673, 0.4968], ["Lu", 0.6156, 0.5487, 0.9152], ["O", 0.6256, 0.9139, 0.7946], ["Lu", 0.6834, 0.5895, 0.5427], ["O", 0.56, 0.4185, 0.0566], ["Lu", 0.107, 0.4605, 0.0646], ["O", 0.8479, 0.6406, 0.4268], ["O", 0.4554, 0.231, 0.9971], ["O", 0.4751, 0.8289, 0.4403], ["Lu", 0.3325, 0.583, 0.9667], ["Al", 0.6991, 0.9523, 0.9299], ["O", 0.0617, 0.6744, 0.3729], ["O", 0.3508, 0.0159, 0.332], ["Al", 0.2808, 0.9475, 0.2023], ["Al", 0.1845, 0.5109, 0.7436], ["O", 0.2227, 0.6447, 0.8187], ["Lu", 0.6559, 0.2567, 0.9671], ["O", 0.7553, 0.4126, 0.2742], ["O", 0.4975, 0.6761, 0.9963], ["O", 0.4926, 0.2323, 0.7216], ["Al", 0.4985, 0.3036, 0.5837], ["Lu", 0.7593, 0.7803, 0.7582], ["O", 0.2578, 0.4555, 0.4045], ["O", 0.2194, 0.1749, 0.7935], ["Lu", 0.513, 0.8307, 0.6344], ["O", 0.9403, 0.7655, 0.6505], ["O", 0.7788, 0.8282, 0.9878], ["Lu", 0.841, 0.8425, 0.4775], ["O", 0.1117, 0.8568, 0.8388], ["Lu", 0.7339, 0.3194, 0.6633], ["O", 0.106, 0.1258, 0.2908], ["Al", 0.5127, 0.7986, 0.0869], ["O", 0.8363, 0.0139, 0.5687], ["Al", 0.2439, 0.3487, 0.5209], ["Lu", 0.7676, 0.8995, 0.1729], ["O", 0.6189, 0.1666, 0.2815], ["O", 0.5909, 0.7476, 0.2094], ["O", 0.9195, 0.0176, 0.1422], ["O", 0.1831, 0.6572, 0.0461], ["Lu", 0.4236, 0.0404, 0.0084], ["Al", 0.8488, 0.0898, 0.7257], ["O", 0.4042, 0.6577, 0.6055], ["O", 0.3121, 0.4597, 0.1256], ["O", 0.3804, 0.8701, 0.1175], ["O", 0.8202, 0.4959, 0.64], ["Al", 0.4738, 0.5551, 0.6957], ["Lu", 0.6203, 0.5242, 0.2173], ["O", 0.8773, 0.7371, 0.1821], ["O", 0.2515, 0.0578, 0.0948], ["O", 0.3781, 0.636, 0.3044], ["O", 0.6282, 0.2528, 0.5157], ["O", 0.333, 0.243, 0.2027], ["O", 0.0672, 0.0141, 0.6567], ["O", 0.9805, 0.6454, 0.9432], ["Lu", 0.0642, 0.2564, 0.7247], ["Al", 0.1193, 0.7158, 0.9152], ["O", 0.4775, 0.3948, 0.2698], ["O", 0.139, 0.8874, 0.2209], ["Al", 0.8485, 0.431, 0.1344], ["Lu", 0.4448, 0.1937, 0.3399], ["Al", 0.9335, 0.6326, 0.2885], ["O", 0.5934, 0.6002, 0.3871], ["O", 0.7404, 0.0898, 0.9852], ["O", 0.7768, 0.6366, 0.8735], ["O", 0.9945, 0.9298, 0.3852], ["O", 0.7598, 0.5553, 0.0789], ["O", 0.2798, 0.4021, 0.668], ["Al", 0.4293, 0.3437, 0.1172], ["Lu", 0.8885, 0.49, 0.8451], ["Al", 0.7489, 0.2546, 0.2712], ["Lu", 0.6914, 0.0779, 0.4575], ["O", 0.5597, 0.0175, 0.5856], ["O", 0.1166, 0.2626, 0.5361], ["O", 0.5535, 0.4483, 0.6114], ["Lu", 0.9739, 0.5905, 0.5714], ["O", 0.9705, 0.5051, 0.2061], ["O", 0.4457, 0.4873, 0.833], ["O", 0.6947, 0.7761, 0.5775], ["O", 0.2323, 0.8239, 0.4357], ["O", 0.7186, 0.3885, 0.8476], ["Al", 0.3474, 0.4852, 0.2808], ["Al", 0.5088, 0.7194, 0.3397], ["Al", 0.105, 0.8197, 0.3566], ["Lu", 0.9327, 0.1774, 0.0248], ["O", 0.8927, 0.2218, 0.6303], ["O", 0.7332, 0.9228, 0.3523], ["O", 0.2153, 0.4304, 0.8985], ["O", 0.9347, 0.3982, 0.9998], ["O", 0.941, 0.168, 0.8408], ["O", 0.6998, 0.1453, 0.757], ["Al", 0.5537, 0.0783, 0.7298], ["Al", 0.0008, 0.8927, 0.7323], ["O", 0.7899, 0.2748, 0.1149], ["O", 0.4261, 0.0289, 0.8273], ["Al", 0.3504, 0.9208, 0.4576], ["Lu", 0.3484, 0.3031, 0.8298], ["Lu", 0.2716, 0.6417, 0.4777], ["Lu", 0.2392, 0.9957, 0.7508], ["O", 0.8437, 0.1807, 0.3695], ["Lu", 0.9873, 0.1275, 0.4809], ["O", 0.0989, 0.2658, 0.087], ["O", 0.8649, 0.9432, 0.7929]]}, "structure_after_r2scan": {"lattice_angstrom": [[11.57, -0.093, 0.246], [-0.093, 11.059, 0.082], [0.246, 0.082, 11.273]], "sites_fractional": [["O", 0.1511, 0.5953, 0.6021], ["Al", 0.0363, 0.9953, 0.2483], ["O", 0.5715, 0.9466, 0.0228], ["O", 0.3371, 0.9383, 0.6033], ["Al", 0.1933, 0.1821, 0.1735], ["O", 0.5983, 0.6459, 0.7366], ["Al", 0.8405, 0.6903, 0.0214], ["O", 0.0381, 0.449, 0.738], ["O", 0.3878, 0.2633, 0.4985], ["Lu", 0.6168, 0.5462, 0.9154], ["O", 0.6254, 0.915, 0.7905], ["Lu", 0.6857, 0.5881, 0.5344], ["O", 0.5675, 0.4091, 0.0583], ["Lu", 0.1025, 0.4608, 0.0619], ["O", 0.8427, 0.6427, 0.4242], ["O", 0.4529, 0.2292, 0.9903], ["O", 0.4701, 0.8274, 0.4412], ["Lu", 0.3299, 0.5924, 0.9646], ["Al", 0.7028, 0.9552, 0.9229], ["O", 0.0506, 0.6675, 0.3739], ["O", 0.3482, 0.0104, 0.3246], ["Al", 0.2795, 0.9396, 0.1994], ["Al", 0.183, 0.516, 0.7425], ["O", 0.2204, 0.6522, 0.8183], ["Lu", 0.661, 0.2467, 0.9734], ["O", 0.7511, 0.4176, 0.2788], ["O", 0.4992, 0.674, 0.9982], ["O", 0.4938, 0.2299, 0.7234], ["Al", 0.5084, 0.2988, 0.5824], ["Lu", 0.7523, 0.7767, 0.7489], ["O", 0.2652, 0.4536, 0.407], ["O", 0.2175, 0.1741, 0.7948], ["Lu", 0.5094, 0.8353, 0.6351], ["O", 0.9345, 0.7678, 0.6476], ["O", 0.7634, 0.826, 0.9937], ["Lu", 0.8396, 0.8435, 0.4731], ["O", 0.1008, 0.8594, 0.8372], ["Lu", 0.7394, 0.3221, 0.6683], ["O", 0.1078, 0.1241, 0.2968], ["Al", 0.5156, 0.805, 0.0799], ["O", 0.833, 0.0148, 0.5732], ["Al", 0.2541, 0.3426, 0.5233], ["Lu", 0.7736, 0.9159, 0.1659], ["O", 0.6203, 0.1677, 0.2919], ["O", 0.5922, 0.7627, 0.2031], ["O", 0.9351, 0.0174, 0.1453], ["O", 0.1753, 0.6562, 0.0455], ["Lu", 0.411, 0.0367, 0.9967], ["Al", 0.847, 0.091, 0.7288], ["O", 0.4057, 0.6605, 0.6217], ["O", 0.3191, 0.4632, 0.121], ["O", 0.3782, 0.8648, 0.1108], ["O", 0.822, 0.4997, 0.6393], ["Al", 0.479, 0.5536, 0.7008], ["Lu", 0.6189, 0.5224, 0.2164], ["O", 0.8758, 0.7413, 0.1777], ["O", 0.2453, 0.0535, 0.0952], ["O", 0.3854, 0.6381, 0.302], ["O", 0.6439, 0.2581, 0.5229], ["O", 0.3319, 0.2405, 0.1999], ["O", 0.0605, 0.02, 0.6577], ["O", 0.976, 0.6471, 0.9434], ["Lu", 0.0657, 0.2522, 0.7251], ["Al", 0.1137, 0.7174, 0.9164], ["O", 0.4738, 0.3921, 0.2663], ["O", 0.1407, 0.8783, 0.2254], ["Al", 0.8467, 0.4322, 0.1346], ["Lu", 0.4433, 0.1913, 0.3338], ["Al", 0.928, 0.6354, 0.2843], ["O", 0.5926, 0.605, 0.3842], ["O", 0.7546, 0.0784, 0.0053], ["O", 0.7778, 0.6384, 0.8717], ["O", 0.0003, 0.9264, 0.3927], ["O", 0.7597, 0.5539, 0.0778], ["O", 0.2808, 0.4074, 0.6658], ["Al", 0.4297, 0.343, 0.1113], ["Lu", 0.8898, 0.491, 0.8456], ["Al", 0.7497, 0.2573, 0.2787], ["Lu", 0.6942, 0.0782, 0.4608], ["O", 0.5603, 0.0223, 0.5876], ["O", 0.1258, 0.2571, 0.5371], ["O", 0.5517, 0.4497, 0.6087], ["Lu", 0.9778, 0.5932, 0.5636], ["O", 0.9646, 0.505, 0.2041], ["O", 0.4456, 0.4848, 0.8393], ["O", 0.6877, 0.778, 0.5711], ["O", 0.2319, 0.8131, 0.4369], ["O", 0.7233, 0.3848, 0.854], ["Al", 0.3492, 0.4867, 0.2766], ["Al", 0.5123, 0.7252, 0.3344], ["Al", 0.1065, 0.8114, 0.3645], ["Lu", 0.9352, 0.179, 0.0281], ["O", 0.8946, 0.2256, 0.6337], ["O", 0.7414, 0.9282, 0.3494], ["O", 0.2134, 0.4337, 0.8961], ["O", 0.9369, 0.3956, 0.0], ["O", 0.9374, 0.1664, 0.8431], ["O", 0.6972, 0.1423, 0.7755], ["Al", 0.5535, 0.0748, 0.7346], ["Al", 0.9926, 0.8933, 0.7338], ["O", 0.7906, 0.2742, 0.121], ["O", 0.4173, 0.0143, 0.8161], ["Al", 0.3458, 0.9164, 0.4529], ["Lu", 0.3464, 0.3049, 0.829], ["Lu", 0.2895, 0.6374, 0.488], ["Lu", 0.232, 0.9933, 0.7446], ["O", 0.8461, 0.185, 0.371], ["Lu", 0.9886, 0.1302, 0.4796], ["O", 0.1009, 0.2653, 0.091], ["O", 0.8565, 0.9415, 0.7984]]}, "run_times": ["r²SCAN and HSE06 on the channel's crystal in our DFT code (8 atoms): 64 s on 16 vCPUs (AMD EPYC).", "melt, quench and vibrations of the glass with PET-MAD, 6 runs (110 atoms): 2,992 to 3,443 s each on 4 vCPUs (AMD EPYC).", "r²SCAN relaxation of the glass in our DFT code, 6 runs (110 atoms): 153 to 963 s each on 16 vCPUs (AMD EPYC, Intel Xeon).", "levels of the glass in our DFT code, once with HSE06 and twice with dielectric-dependent PBE0, 6 runs (110 atoms): 305 to 1,086 s each on 16 vCPUs (AMD EPYC, Intel Xeon).", "melt and quench of the insulator on the channel with PET-MAD, 10 runs (265 atoms): 640 to 1,580 s each on 16 vCPUs (AMD EPYC, Intel Xeon).", "r²SCAN relaxation of the stack in our DFT code, 10 runs (265 atoms): 433 to 1,292 s each on 16 vCPUs (AMD EPYC, Intel Xeon)."]}